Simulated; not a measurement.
{"step": "Ru(tmm)(CO)3* → Ru(CO)3* + tmm*", "covered_by": "CO*, 12 in the cell, or 7.5 a nm²", "abbreviations": {"tmm": "trimethylenemethane, C4H6"}, "face": "Ru(0001)", "about": "Part of a network of reactions for the thermal atomic layer deposition of Ru on itself. The slab was cut from the crystal at rev-vdW-DF2's lattice (a = 2.711, c = 4.276 Å), and is 6.4 Å thick, with its lowest 50% of atoms held. In rev-vdW-DF2's tests of this slab with Cl, CO and an adatom, a finer k-mesh than the energies' moved an energy of adsorption by up to 0.01 eV (0.5%), a wider cell (where the site was the same) by 0.01 eV (0.6%), and more held layers by 0.07 eV (3.3%), where the percentages are of those energies' mean size.", "method": "Plane-wave PAW DFT in our DFT code. rev-vdW-DF2 made the structures and vibrations, from starts that learned potentials proposed, and r²SCAN+rVV10, optB88-vdW and RPBE are single points on those structures. optB88-vdW is close kin to rev-vdW-DF2, so their agreement shows little. RPBE has no dispersion, so it binds large fragments too weakly, to the slab and to each other. A star marks what is adsorbed. Energies are electronic, with no zero-point energy unless they say so. PET-MAD ran with D3 dispersion. The slab is Ru100, with its lowest 50 atoms held, in a cell of 1.59 nm² by 25 Å, with a dipole correction. Its k-mesh is 2×2 shifted for structures and 3×3 shifted for energies, which are extrapolated from a Gaussian smearing of 0.2 eV. Each energy had a search for lower electronic states. rev-vdW-DF2's also tested for a magnet, and the other methods have spin only where it found one. In a bond or a structure the slab's atoms are marked (s) and the layer's (l), and z is from the slab's highest atom under the layer alone. Atoms count as bonded within 1.22 times the sum of their covalent radii plus 0.1 Å, and hollows of different stacking aren't told apart. Wavenumbers are with the slab held still, so by the reduced mass the stretch of a bond to one of its atoms is too low, by up to about half where that atom is much the lighter. The layer is held still too, so the stretch of a heavy atom's bond to one of its light atoms can be several times too low. The layer's copies are spectators, and whatever the equation names is added to them. Every structure has that same count, which stay whole on the slab but are arranged anew, and its energy is taken against the layer alone, as its own search arranged it, which needn't be the lowest way. What is added can squeeze the spectators into the rest of a small cell, which can cost more than on a wide face at this coverage. Only a metal atom that is added, bare or in a complex, may bond to spectators, and not if one of its ligands is their like. Any other bond to one counts as another species, and so as another step. Whether such a layer would form, or last at a process's temperature, isn't tested here. Each reactant and product is at its lowest found, in a cell of its own with the whole layer. But Ru(tmm)(CO)3* was sought by landing the free molecule, so a lower form may lie behind a barrier. A path may pass through such a form, and the values still count from the given one.", "the_layer_alone_in_rev-vdW-DF2": {"copies_by_their_bonds": {"C to 1 Ru": 9, "C to 3 Ru": 3}}, "search": "The learned potential PET-MAD began 64 scans, tried tops in 192 further arrangements of the spectators, and refined the lowest. DFT tried 2 of its lowest paths, and a lower one may exist. Moves between sites, of the spectators too, are taken to be faster than the step.", "known_errors": ["Against 15 barriers of small molecules on Ru, Rh, Ir and NiAl, derived from measurements (three are those of functionals that match molecular beams, one of them RPBE), the mean absolute error was 0.41 eV (46% of the mean size) in rev-vdW-DF2, 0.50 (55%) in r²SCAN+rVV10, 0.35 (39%) in optB88-vdW and 0.16 (18%) in RPBE. On average rev-vdW-DF2 put the 7 from the gas 0.56 eV (77%) too low, the 5 splittings on the surface 0.29 eV (31%) too low and the 3 recombinations 0.28 eV (22%) too high. In rev-vdW-DF2, 29 differences between them of over 0.2 eV (0.87 on average) were 58% off, and 86% had the right sign. So rev-vdW-DF2 missed our pass mark (0.2 eV and 25%, with differences under 50% off and 85% right in sign). RPBE met it. Trends between faces are barely tested. No measured case had a halogen, a precursor or a large ligand, or was on Mo or a silicide.", "In all 26 whole reactions that were checked against tabulated enthalpies (of metal halides, carbonyls and RuO₄), all four methods put the way from the gaseous precursor to the film too far uphill, by a mean 1.6 to 1.9 eV a molecule (47% to 57% of the mean size). Their spread doesn't show this error, and how it's shared among the steps is unknown.", "That check is of clean faces. Among spectators only two values were checked, water's binding among O on Ru and CO's barrier to burning among O on Rh (with 0.44 of a layer, against the measured 0.5), and the mean absolute error was 0.18 eV (20% of the mean size) in rev-vdW-DF2, 0.33 (37%) in r²SCAN+rVV10, 0.18 (21%) in optB88-vdW and 0.27 (30%) in RPBE. These are too few for a pass.", "A lower arrangement may exist. A fragment that is no step's reactant has seldom had such a start.", "Of 161 random states and tops on covered faces, a search twice as long from another seed found one lower by over 0.1 eV for 29 (18%), by 1.12 eV at most, and only a higher one for 25. It found one for 1 of the 2 that had none.", "In 14 random cases with no spin in the narrower cells, VASP's r²SCAN+rVV10 gave the saddles' heights over their two ends within 0.008 eV of this program's on average (1.0% of their mean size), and 0.04 eV at worst."], "outcome": "On the lowest proposed path DFT couldn't converge this step's saddle, so the barrier is only an estimate, which may be too high or too low. The top is no stationary point: DFT relaxed it with its reacting coordinates held where PET-MAD's path was highest, and with springs on any other bond within the adsorbate that was about to part. Its distances from the slab were held too, as a first relaxation slid away from that point or was otherwise unsound. ", "top_above_the_reactants_eV": {"clean": {"rev-vdW-DF2": 0.41, "r²SCAN+rVV10": 0.39, "optB88-vdW": 0.49, "RPBE": 0.68}}, "top_above_the_free_molecule_eV": {"clean": {"rev-vdW-DF2": -2.99, "r²SCAN+rVV10": -3.6, "optB88-vdW": -2.72, "RPBE": -0.39}}, "entrance": "PET-MAD pressed the molecule through the layer onto the slab and lifted it off in several ways, and DFT relaxed only the highest point of the lowest one or two, with the height of its centre held and springs that keep its bonds from stretching far, which can raise it. A point whose layer then moved by over 0.8 Å is passed over, so the easiest way in may be lower. It lay 5.5 Å from the slab, and at -0.13 eV against the free molecule in rev-vdW-DF2. So no clear barrier over the gas was seen, but the potential may hide one further in. The layer moved by up to 0.3 Å in that relaxation, so a point further in may lie higher.", "in_rev-vdW-DF2": {"apart": {"Ru(tmm)(CO)3*": "Ru to 3 Ru; C to 2 Ru; H to 1 Ru; C to 1 Ru; C to 3 Ru; O to 1 Ru"}, "at_the_top": {"bonds_to_the_slab_Å": {"Ru1–Ru(s)": [2.83, 2.88, 2.88], "C2–Ru(s)": [2.3, 2.35], "C5–Ru(s)": [2.17], "C6–Ru(s)": [2.24], "C9–Ru(s)": [2.19], "C14–Ru(s)": [2.19, 2.26, 2.27], "O15–Ru(s)": [2.16], "C16–Ru(s)": [2.2, 2.28, 2.32], "O17–Ru(s)": [2.17]}, "own_bonds_Å": {"C2–C5": 1.44, "C5–C6": 1.42, "C5–C9": 1.45, "Ru1–C12": 1.9, "C12–O13": 1.15, "Ru1–C14": 1.93, "C14–O15": 1.25, "Ru1–C16": 1.93, "C16–O17": 1.24}, "bader_charge_e": -1.11, "bader_charges_e": {"Ru1": 0.59, "C2": -0.23, "C5": -0.05, "C6": -0.16, "C9": -0.15, "C12": 0.92, "O13": -1.07, "C14": 0.44, "O15": -1.05, "C16": 0.46, "O17": -1.05}, "work_function_eV": {"the_layer_alone": 6.45, "with_it": 6.17}, "to_the_nearest_spectators_Å": ["H11–C(l) 2.24", "H8–O(l) 2.31", "H4–C(l) 2.44"], "structure_Å": "Ru1 0.00 0.00 2.35; C2 1.56 2.56 1.88; H3 1.52 1.64 2.50; H4 2.61 2.95 1.96; C5 0.55 3.56 2.13; C6 -0.78 3.07 2.22; H7 -0.96 2.09 2.70; H8 -1.58 3.78 2.47; C9 0.88 4.97 2.07; H10 1.79 5.26 2.60; H11 0.03 5.56 2.44; C12 0.05 -0.75 4.09; O13 0.10 -1.31 5.09; C14 -1.42 -1.04 1.57; O15 -2.40 -1.68 2.00; C16 1.52 -0.92 1.60; O17 2.48 -1.60 2.01; Ru(s) -1.34 0.48 -0.10; Ru(s) 0.03 -1.85 0.14; Ru(s) 1.45 0.48 -0.09; Ru(s) 0.04 2.79 0.16; Ru(s) 2.75 2.82 -0.12; Ru(s) 1.34 5.20 -0.05; Ru(s) -2.69 -1.86 -0.13; Ru(s) 2.77 -1.85 -0.12; C(l) -0.04 7.70 1.82; O(l) -3.89 3.78 2.52; C(l) 4.18 4.81 1.81"}}, "notes": ["On the clean face, the reactants are still whole on both sides of the saddle, so it only changes how they're bound.", "In RPBE the reactant lies above the free molecule at this structure, so barriers and rates from that state mean little there."], "doubts": ["Some of these results are doubtful; see the notes after them."], "notes_on_the_results": {"doubts": ["In rev-vdW-DF2 1 of 5 starts of Ru(tmm)(CO)3* on the clean face didn't stay as they were. The lowest of those became Ru(tmm)(CO)2* + CO*, 0.20 eV below the given state, which may be short-lived."]}, "run_times": ["a search for a fragment's layers with the learned potential PET-MAD (162 atoms): 6,387 s on 16 vCPUs (Intel Xeon).", "anneals by molecular dynamics, and relaxations with a learned potential, and not DFT (124 atoms): 108 s on one shared H100.", "relaxations with a learned potential, and not DFT (124 atoms): 2 s on one shared H100.", "rev-vdW-DF2 relaxation of a slab in our DFT code, 4 runs (124 atoms): 232 to 694 s each on 16 vCPUs (AMD EPYC).", "rev-vdW-DF2 single point on a slab in our DFT code, with a search for lower electronic states, 3 runs (124 to 141 atoms): 62 to 3,045 s each on 16 vCPUs (AMD EPYC, Intel Xeon).", "a search for a fragment's poses with the learned potential PET-MAD (117 atoms): 906 s on 16 vCPUs (AMD EPYC).", "a search for a step's saddles with the learned potential PET-MAD, 3 runs (117 to 141 atoms): 2,198 to 14,052 s each on 16 vCPUs (AMD EPYC, Intel Xeon).", "a search for a fragment's poses among spectators with the learned potential PET-MAD (141 atoms): 1,887 s on 16 vCPUs (AMD EPYC).", "rev-vdW-DF2 search for a saddle and its ends in our DFT code, with the learned potential PET-MAD choosing the steps (141 atoms): 1,266 s on 16 vCPUs (AMD EPYC).", "r²SCAN+rVV10 single point on a slab in our DFT code, with a search for lower electronic states, 2 runs (124 to 141 atoms): 342 to 502 s each on 16 vCPUs (AMD EPYC).", "optB88-vdW single point on a slab in our DFT code, with a search for lower electronic states, 2 runs (124 to 141 atoms): 107 to 129 s each on 16 vCPUs (AMD EPYC).", "RPBE single point on a slab in our DFT code, with a search for lower electronic states, 2 runs (124 to 141 atoms): 118 to 328 s each on 16 vCPUs (AMD EPYC, Intel Xeon).", "rev-vdW-DF2 relaxation of a held top in our DFT code, with the learned potential PET-MAD choosing the steps (141 atoms): 249 s on 16 vCPUs (AMD EPYC).", "rev-vdW-DF2 force constants of an adsorbate by finite differences in our DFT code, 3 runs (141 atoms): 1,853 to 3,467 s each on 16 vCPUs (AMD EPYC, Intel Xeon)."]}